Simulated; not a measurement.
{"series": "Al(CH3O)(CH3)2* → Al(CH3O)(CH3)* + CH3*, on the clean faces of conductors", "what_changes": "the face", "about": "These values are gathered from the members' own records, and the series may have further members that aren't given here. A pair of members is compared in the methods that have both. The methods disagree on it if two put it in opposite orders, each by more than any stated margin, and it's otherwise too close to tell if one is within that margin. Signs are counted likewise. A percentage is null where the mean size is within the margin. Agreement between methods doesn't show that they're right.", "quantities": [{"quantity": "the reaction's energy, in eV", "methods_and_checks": ["Plane-wave PAW DFT. rev-vdW-DF2 made the structures and vibrations, from starts that learned potentials proposed, and r²SCAN+rVV10, optB88-vdW and RPBE are single points on those structures. optB88-vdW is close kin to rev-vdW-DF2, so their agreement shows little, and RPBE has no dispersion, so it binds large fragments too weakly. A star marks what is adsorbed. Each fragment is alone in its cell on a clean face, where a film that grows is crowded and rough. Energies are electronic, with no zero-point energy unless they say so. Against 9 binding energies of H, O and small molecules on Ru, Rh and Ir, derived from measurements, the mean absolute error was 0.33 eV (29% of the mean size) in rev-vdW-DF2, 0.49 (43%) in r²SCAN+rVV10, 0.33 (29%) in optB88-vdW and 0.29 (25%) in RPBE. In rev-vdW-DF2, all of them were too strong. RPBE's error is mostly that of NH₃ and two alkanes, which it binds too weakly or not at all. In rev-vdW-DF2, 7 differences between them of over 0.2 eV (0.61 on average) were 25% off, and 100% had the right sign. So rev-vdW-DF2 missed our pass mark (0.2 eV and 25%, with differences under 50% off and 85% right in sign). Trends between faces are barely tested. No measured case had a halogen, a precursor or a large ligand, or was on Mo or a compound. In all 26 whole reactions that were checked against tabulated enthalpies (of metal halides, carbonyls and RuO₄), all four methods put the way from the gaseous precursor to the film too far uphill, by a mean 1.6 to 1.9 eV a molecule (47% to 57% of the mean size). Their spread doesn't show this error, and how it's shared among the steps is unknown."], "members": [{"member": "Al₃Ta(110)", "rev-vdW-DF2": 0.23, "r²SCAN+rVV10": 0.34, "optB88-vdW": 0.21, "RPBE": 0.06}, {"member": "D0₂₃-ZrAl₃(110)", "rev-vdW-DF2": -0.1, "r²SCAN+rVV10": -0.02, "optB88-vdW": -0.1, "RPBE": -0.26}], "agreement": {"margin": 0.05, "all methods but RPBE": {"on_each_member's_sign": {"agree": 1, "disagree": 0, "too_close_to_tell": 1}, "on_each_pair's_order": {"agree": 1, "disagree": 0}}, "all methods": {"on_each_member's_sign": {"agree": 1, "disagree": 0, "too_close_to_tell": 1}, "on_each_pair's_order": {"agree": 1, "disagree": 0}}, "r²SCAN+rVV10 against rev-vdW-DF2": {"on_each_member's_sign": {"agree": 1, "disagree": 0, "too_close_to_tell": 1}, "on_each_pair's_order": {"agree": 1, "disagree": 0}, "mean_difference": 0.095, "mean_absolute_difference_as_percent_of_the_mean_size": 57.6, "mean_absolute_difference_in_changes_between_members_as_percent_of_their_mean_size": 9.1}, "optB88-vdW against rev-vdW-DF2": {"on_each_member's_sign": {"agree": 2, "disagree": 0}, "on_each_pair's_order": {"agree": 1, "disagree": 0}, "mean_difference": -0.01, "mean_absolute_difference_as_percent_of_the_mean_size": 6.1, "mean_absolute_difference_in_changes_between_members_as_percent_of_their_mean_size": 6.1}, "RPBE against rev-vdW-DF2": {"on_each_member's_sign": {"agree": 2, "disagree": 0}, "on_each_pair's_order": {"agree": 1, "disagree": 0}, "mean_difference": -0.165, "mean_absolute_difference_as_percent_of_the_mean_size": 100.0, "mean_absolute_difference_in_changes_between_members_as_percent_of_their_mean_size": 3.0}}}, {"quantity": "the barrier, as the rise from the reactants to the highest of them, the top and the products, in eV", "methods_and_checks": ["Plane-wave PAW DFT. rev-vdW-DF2 made the structures and vibrations, from starts that learned potentials proposed, and r²SCAN+rVV10, optB88-vdW and RPBE are single points on those structures. optB88-vdW is close kin to rev-vdW-DF2, so their agreement shows little, and RPBE has no dispersion, so it binds large fragments too weakly. A star marks what is adsorbed. Each fragment is alone in its cell on a clean face, where a film that grows is crowded and rough. Energies are electronic, with no zero-point energy unless they say so. Against 15 barriers of small molecules on Ru, Rh, Ir and NiAl, derived from measurements (three are those of functionals that match molecular beams, one of them RPBE), the mean absolute error was 0.41 eV (46% of the mean size) in rev-vdW-DF2, 0.50 (55%) in r²SCAN+rVV10, 0.35 (39%) in optB88-vdW and 0.16 (18%) in RPBE. On average rev-vdW-DF2 put the 7 from the gas 0.56 eV (77%) too low, the 5 splittings on the surface 0.29 eV (31%) too low and the 3 recombinations 0.28 eV (22%) too high. In rev-vdW-DF2, 29 differences between them of over 0.2 eV (0.87 on average) were 58% off, and 86% had the right sign. So rev-vdW-DF2 missed our pass mark (0.2 eV and 25%, with differences under 50% off and 85% right in sign). RPBE met it. Trends between faces are barely tested. No measured case had a halogen, a precursor or a large ligand, or was on Mo or a silicide. In all 26 whole reactions that were checked against tabulated enthalpies (of metal halides, carbonyls and RuO₄), all four methods put the way from the gaseous precursor to the film too far uphill, by a mean 1.6 to 1.9 eV a molecule (47% to 57% of the mean size). Their spread doesn't show this error, and how it's shared among the steps is unknown."], "members": [{"member": "Al₃Ta(110)", "note": "On the lowest proposed path DFT couldn't converge this step's saddle, so the barrier is only an estimate, which may be too high or too low.", "rev-vdW-DF2": 0.23, "r²SCAN+rVV10": 0.34, "optB88-vdW": 0.21, "RPBE": 0.09}, {"member": "D0₂₃-ZrAl₃(110)", "note": "On the lowest proposed path DFT found no saddle, and its start relaxed straight to the products.", "rev-vdW-DF2": 0.0, "r²SCAN+rVV10": 0.0, "optB88-vdW": 0.0, "RPBE": 0.0}], "agreement": {"margin": 0.05, "all methods but RPBE": {"on_each_member's_sign": {"agree": 1, "disagree": 0, "too_close_to_tell": 1}, "on_each_pair's_order": {"agree": 1, "disagree": 0}}, "all methods": {"on_each_member's_sign": {"agree": 1, "disagree": 0, "too_close_to_tell": 1}, "on_each_pair's_order": {"agree": 1, "disagree": 0}}, "r²SCAN+rVV10 against rev-vdW-DF2": {"on_each_member's_sign": {"agree": 1, "disagree": 0, "too_close_to_tell": 1}, "on_each_pair's_order": {"agree": 1, "disagree": 0}, "mean_difference": 0.055, "mean_absolute_difference_as_percent_of_the_mean_size": 47.8, "mean_absolute_difference_in_changes_between_members_as_percent_of_their_mean_size": 47.8}, "optB88-vdW against rev-vdW-DF2": {"on_each_member's_sign": {"agree": 1, "disagree": 0, "too_close_to_tell": 1}, "on_each_pair's_order": {"agree": 1, "disagree": 0}, "mean_difference": -0.01, "mean_absolute_difference_as_percent_of_the_mean_size": 8.7, "mean_absolute_difference_in_changes_between_members_as_percent_of_their_mean_size": 8.7}, "RPBE against rev-vdW-DF2": {"on_each_member's_sign": {"agree": 1, "disagree": 0, "too_close_to_tell": 1}, "on_each_pair's_order": {"agree": 1, "disagree": 0}, "mean_difference": -0.07, "mean_absolute_difference_as_percent_of_the_mean_size": 60.9, "mean_absolute_difference_in_changes_between_members_as_percent_of_their_mean_size": 60.9}}}]}